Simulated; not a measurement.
{"formula": "Ru2TiGe", "space_group": "P4/mmm", "property": "relaxed structure and formation energy", "method": {"name": "r²SCAN", "program": "dft", "known_error": "On alloys and other crystals with few anions or none in our tests, it missed measured formation enthalpies by 0.05 eV per atom and volumes by 1.5% on average. Its competing phases and elements may have used any of our builds. Put on one zero, their energies agreed within 0.13 meV per atom in nine of ten, but about one magnetic run in fifty ended in another state."}, "notes": ["A learned potential took the relaxation's first steps, and DFT finished it. No distortion of lower symmetry was looked for, except any that an order of spins or orbitals brings, so the crystal may be unstable against one.", "The hull is built from a list of measured and predicted phases of these elements, in the same method. Most of those were relaxed by a learned potential and then loosely by DFT, which in a few left the potential's cell as it was.", "In our tests the cohesive energies of 22 transition metals missed by 0.4 eV per atom on average, and a compound carries its elements' errors in proportion.", "The states at the Fermi level are averaged over about 0.1 eV.", "The formation energy is relative to hcp Ru, ω-Ti (lower in r²SCAN than its usual form) and diamond Ge."], "values": {"formation_energy_eV_per_atom": -0.679, "energy_above_hull_meV_per_atom": 85, "cohesive_energy_eV_per_atom": 5.97, "band_gap_eV": 0.0, "states_at_fermi_level_per_eV_per_atom": 0.04, "unenhanced_sommerfeld_coefficient_mJ_per_K2_per_mol_of_atoms": 0.1, "density_g_per_cm3": 9.71, "volume_Å3_per_atom": 13.8, "magnetic_order": "none", "dimensions_of_bonding": 3, "is_polar": false, "nearest_neighbours_Å": {"Ru–Ge": 2.62, "Ru–Ti": 2.62}, "neighbours": {"Ru": "4 Ti at 2.62 Å, 4 Ge at 2.62 Å and 6 Ru (4 at 2.99 and 2 at 3.09 Å)", "Ti": "8 Ru at 2.62 Å, 4 Ge at 2.99 Å and 2 Ti at 3.09 Å", "Ge": "8 Ru at 2.62 Å and 4 Ti at 2.99 Å"}, "shortest_distances_of_other_pairs_Å": {"Ge–Ge": 3.09}, "lowest_mixture_of_other_formulas": [{"formula": "TiRu", "space_group": "Pm-3m", "share_of_atoms": 0.5, "formation_energy_eV_per_atom": -0.839, "structure_is_from": "the Materials Project"}, {"formula": "Ru2Ge3", "space_group": "Pbcn", "share_of_atoms": 0.417, "formation_energy_eV_per_atom": -0.326, "structure_is_from": "the Materials Project"}, {"formula": "Ru", "share_of_atoms": 0.083}], "energy_above_that_mixture_meV_per_atom": -124}, "structure": {"cell": {"a": 4.226, "c": 3.091}, "sites": [["Ru", "2e", 0, 0.5, 0.5], ["Ti", "1a", 0, 0, 0], ["Ge", "1c", 0.5, 0.5, 0]], "relaxed_in": "r²SCAN", "before_relaxation": {"source": "a calculated one from the Open Quantum Materials Database", "space_group": "P4/mmm", "cell": {"a": 4.25, "c": 3.107}, "sites": [["Ru", "2e", 0, 0.5, 0.5], ["Ti", "1a", 0, 0, 0], ["Ge", "1c", 0.5, 0.5, 0]]}}, "notes_on_the_results": {"notes": ["The crystal lies 85 meV per atom above another structure of this formula, one from the Materials Project in space group Fm-3m. That structure has a formation energy of −0.764 eV per atom and 13.8 Å³ per atom, and is listed with 4 atoms in its primitive cell. On its own mesh of k-points, that structure's gap is 0.1 eV in r²SCAN (a full calculation, which looks between those k-points, may find it up to 1 eV narrower, or closed).", "No lower state came from starting with parallel spins.", "It has no gap, as the valence and conduction bands overlap, by at least 0.67 eV."]}, "run_times": {"relaxation_and_ground_state": ["The learned potential PET-MAD, first guess at the structure, which DFT may not use (4 atoms): 14 s on 4 vCPUs (AMD EPYC).", "r²SCAN single point, 4 runs (4 atoms): from 4 s (588 k-points, light settings) to 6 s (588 k-points, spin-polarised, light settings) on 4 vCPUs (AMD EPYC), summing to 21 s.", "r²SCAN relaxation (4 atoms, 648 k-points, 5 steps): 8 s on 4 vCPUs (AMD EPYC).", "r²SCAN relaxation (4 atoms, 3,630 k-points, 4 steps): 11 s on 16 vCPUs (AMD EPYC).", "r²SCAN single point with band energies, 3 runs (4 atoms, 784 k-points): from 5 s (bands at 12 k-points) to 9 s (bands at 354 k-points) on 4 vCPUs (AMD EPYC), summing to 20 s.", "r²SCAN single point with band energies (4 atoms, 784 k-points, bands at 1,100 k-points): 7 s on 16 vCPUs (AMD EPYC).", "Together these used 9.0 vCPU-minutes."]}}